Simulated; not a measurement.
{"formula": "Ti3Co5P4", "space_group": "Pm", "property": "Bader charges", "method": {"name": "r²SCAN, with Bader's analysis of the density", "program": "our DFT code", "known_error": "In our tests on over 100 crystals, our DFT code's and VASP's mean charges of an element differed by 0.01 e in the median, and by about 0.3 e at most, in perchlorates, where our DFT code's match a calculation with all the electrons."}, "notes": ["Sites are numbered by element in the order of the structure's list, and are given only where an element's atoms differ by 0.05 e or more.", "A Bader charge is not an oxidation state: in a salt it's usually smaller, and in an alloy it also counts how the atoms share the space.", "Our own script averages the atoms' charges, and gives any maximum of the density on a bond between two like atoms of a non-metal or metalloid to those atoms.", "Electrons between the atoms, as in an electride, count as an atom's unless the density has a maximum there.", "The remaining notes are on the crystal's structure and ground state.", "r²SCAN puts the magnetic metals Cr, Fe and Co too low in energy beside many of their compounds, so one that has been made can seem unstable, most of all where that element is among its competing phases.", "r²SCAN can give a metal moments that are too large, or that the real one lacks, and can choose the wrong order."], "values": {"mean_charges_e": {"Ti": 1.46, "Co": -0.03, "P": -1.07}, "charges_of_unlike_sites_e": {"Co1": -0.1, "Co2": -0.1, "Co3": 0.38, "Co4": -0.16, "Co5": -0.15, "P1": -1.0, "P2": -0.94, "P3": -1.07, "P4": -1.25}, "mean_basin_volumes_Å3": {"Ti": 9.2, "Co": 10.8, "P": 14.9}}, "structure": {"cell": {"a": 5.927, "b": 3.556, "c": 6.695, "beta": 90.91}, "sites": [["Ti", "1a", 0, 0, 0], ["Ti", "1a", 0.4965, 0, 0.8488], ["Ti", "1b", 0.5402, 0.5, 0.4911], ["Co", "1a", 0.3801, 0, 0.2331], ["Co", "1a", 0.8781, 0, 0.6079], ["Co", "1b", 0.0581, 0.5, 0.3414], ["Co", "1b", 0.1638, 0.5, 0.7319], ["Co", "1b", 0.6711, 0.5, 0.1139], ["P", "1a", 0.2413, 0, 0.5424], ["P", "1a", 0.7581, 0, 0.2975], ["P", "1b", 0.2923, 0.5, 0.0559], ["P", "1b", 0.7913, 0.5, 0.795]], "relaxed_in": "r²SCAN", "starting_structure": "a guess, made by putting other elements into another crystal's structure, and relaxing or resizing it with learned potentials"}, "ground_state": {"method": "r²SCAN", "program": "our DFT code", "energy_above_hull_meV_per_atom": 37, "magnetic_order": "ferromagnetic"}, "run_times": {"this_property": ["Our DFT code, r²SCAN single point with Bader charges (12 atoms, 660 k-points, spin-polarised): 2.4 min on 16 vCPUs (AMD EPYC)."]}}